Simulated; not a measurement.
{"material": "PtTe₂ on Si(110)", "family": "metallic compounds on silicon and germanium", "design": {"semiconductor": "Si", "face": "(110)", "contact": "PtTe2"}, "name": "PtTe₂ on Si(110)", "semiconductor": "Si", "semiconductor_face": "(110)", "contact": "PtTe2", "contact_structure": "relaxed from COD 1537197", "contact_space_group": "P-3m1", "spin": "none, so any magnetic order is left out", "terminating_element": null, "segregated_element": null, "method": "Periodic cells of alternating semiconductor and contact, each with two interfaces and its own orientation of the contact, which takes the strain. The learned potential PET-MAD chose each cell's endings and arrangement. Our DFT code then relaxed all but the semiconductor's middle in r²SCAN (PAW, 480 eV). A barrier joins r²SCAN's Fermi level to the bulk's HSE06 band edges through the electrostatic potential in that middle, with spin–orbit coupling in the valence edge. It and the interface energy are means of the cell's two interfaces. The interface energy is against the bulk semiconductor and the strained contact, whose strain energy is the learned potential's, at the chemical potentials given, which are in the middle of any range that is left free, and against the pure element for any added atoms. That with no reservoir has each cell at the potentials that favour it least, of those that the two crystals allow. A relaxation has settled once its forces are under 0.12 eV/Å and the next step promises under 0.03 eV, or once they are under 0.35 eV/Å and two steps have gained under 0.03 eV.", "check_against_measurements": {"summary": "This method failed its comparison with measurements on such contacts. Against published barriers of 12 compound contacts on Si and Ge, half of them sputtered nitrides and most with one reading, it was 0.30 eV off (root mean square). The difference between two contacts was 0.36 eV off, which is worse than the 0.26 eV of predicting none, and had the right sign in only 7 of 18 pairs that differ by 0.2 eV or more. Three of the nitrides, including the worst miss, had an amorphous layer at the interface, which the calculation lacks, but it fails without them too. SiGe and interface energies are unchecked. So these values are this method's, and aren't known to be a real contact's.", "properties": {}}, "notes": ["every interface is clean and at 0 K; the search lets the outer 3 to 4 Å of each crystal mix, which for a reactive metal can take up most or all of the contact, as that may be only 11 Å thick", "the search is short and can miss the lowest arrangement, and the barriers have no image lowering or band bending", "the k-mesh is shifted to leave out the zone's centre, so states at a band's very edge aren't sampled; a negative barrier means that the Fermi level lies in the band, and its size is rough", "VASP supplied the band edges' small steps from the k-mesh to the true extrema, and the spin–orbit shift"], "electron_barrier_eV": 0.61, "hole_barrier_eV": 0.51, "hse06_band_gap_eV": 1.12, "interface_energy_J_per_m2": 0.51, "interface_energy_with_no_reservoir_J_per_m2": 0.88, "values_are": "means over the cells", "cells_without_a_result": 0, "barrier_standard_error_eV": 0.13, "barrier_standard_error_is": "from the difference between a cell's two interfaces", "chemical_potentials_against_the_elements_eV": {"Si": 0.0, "Pt": -0.64, "Te": -0.32}, "cells": [{"contact_face": "(10-10)", "contact_strains_percent": [-1.2, -5.0], "area_angstrom2": 62.8, "formula": "Pt18Si78Te24", "electron_barrier_eV": 0.61, "hole_barrier_eV": 0.51, "interface_energy_J_per_m2": 0.46, "k_mesh": [4, 4, 1], "largest_force_eV_per_angstrom": 0.07, "relaxation_settled": true, "thickest_mixed_layer_angstrom": 0.0, "contact_atoms": 42, "contact_atoms_over_3.6_angstrom_from_the_semiconductors": 27, "structure_from_the_learned_potential": {"lattice_angstrom": [[3.846, 5.44, 0.0], [-7.693, 5.44, 0.0], [-1.815, 0.6, 41.01]], "species": ["Te", "Te", "Te", "Te", "Te", "Te", "Pt", "Pt", "Pt", "Pt", "Pt", "Si", "Si", "Si", "Si", "Si", "Si", "Si", "Si", "Si", "Si", "Si", "Si", "Si", "Si", "Si", "Si", "Si", "Si", "Si", "Si", "Si", "Si", "Si", "Si", "Si", "Si", "Si", "Si", "Si", "Si", "Si", "Si", "Si", "Si", "Si", "Si", "Si", "Si", "Si", "Si", "Si", "Si", "Si", "Si", "Si", "Si", "Si", "Si", "Si", "Si", "Si", "Si", "Si", "Si", "Si", "Si", "Si", "Si", "Si", "Si", "Si", "Si", "Si", "Si", "Si", "Si", "Si", "Si", "Si", "Si", "Si", "Si", "Si", "Si", "Si", "Si", "Si", "Si", "Pt", "Pt", "Pt", "Pt", "Te", "Te", "Te", "Te", "Te", "Te", "Pt", "Pt", "Pt", "Te", "Te", "Te", "Te", "Te", "Te", "Pt", "Pt", "Pt", "Te", "Te", "Te", "Te", "Te", "Te", "Pt", "Pt", "Pt"], "cartesian_positions_angstrom": [[-2.772, 3.164, -16.067], [2.263, 4.78, -15.866], [-4.324, 6.68, -15.664], [-0.144, 2.039, -14.341], [-2.179, 9.377, -14.585], [-0.542, 5.943, -14.369], [-5.698, 6.196, -13.163], [1.934, 5.559, -13.156], [-1.603, 3.941, -12.858], [-0.352, 8.232, -12.944], [-4.035, 8.443, -12.784], [-3.77, 5.014, -12.045], [-3.693, 10.578, -11.97], [-2.314, 1.996, -11.768], [-2.234, 7.299, -11.862], [0.438, 4.294, -11.711], [-5.844, 7.862, -11.457], [-3.859, 5.393, -9.662], [0.032, 0.097, -9.626], [0.043, 5.38, -9.62], [-1.945, 1.37, -9.549], [-1.925, 6.702, -9.606], [-5.711, 6.805, -9.415], [-3.823, 9.528, -7.742], [-3.859, 4.056, -7.729], [-1.921, 8.14, -7.735], [0.003, 4.074, -7.676], [-1.928, 2.744, -7.671], [1.945, 2.768, -7.592], [-1.93, 6.803, -5.783], [-5.757, 6.792, -5.735], [-1.918, 1.354, -5.769], [-3.846, 5.428, -5.789], [0.014, -0.002, -5.79], [-0.005, 5.451, -5.767], [-3.846, 4.08, -3.846], [-3.846, 9.519, -3.846], [0.0, 4.08, -3.846], [-1.923, 8.159, -3.846], [1.923, 2.72, -3.846], [-1.923, 2.72, -3.846], [-1.923, 6.8, -1.923], [-5.77, 6.8, -1.923], [-1.923, 1.36, -1.923], [-3.846, 5.44, -1.923], [0.0, 0.0, -1.923], [0.0, 5.44, -1.923], [-3.846, 4.08, 0.0], [-3.846, 9.519, 0.0], [0.0, 4.08, 0.0], [-1.923, 8.159, 0.0], [1.923, 2.72, 0.0], [-1.923, 2.72, 0.0], [-1.923, 6.8, 1.923], [-5.77, 6.8, 1.923], [-1.923, 1.36, 1.923], [-3.846, 5.44, 1.923], [0.0, 0.0, 1.923], [0.0, 5.44, 1.923], [-3.846, 4.08, 3.846], [-3.846, 9.519, 3.846], [0.0, 4.08, 3.846], [-1.923, 8.159, 3.846], [1.923, 2.72, 3.846], [-1.923, 2.72, 3.846], [-1.921, 6.807, 5.777], [-5.784, 6.772, 5.75], [-1.92, 1.374, 5.786], [-3.845, 5.441, 5.778], [-0.019, -0.019, 5.784], [0.005, 5.457, 5.75], [0.018, 4.095, 7.655], [-3.886, 9.456, 7.692], [-1.913, 2.773, 7.7], [1.889, 2.67, 7.67], [-1.922, 8.168, 7.707], [-3.847, 4.1, 7.723], [0.044, 5.508, 9.522], [-5.84, 6.692, 9.549], [3.752, 5.345, 9.62], [-1.887, 1.425, 9.618], [-1.901, 6.811, 9.63], [-3.843, 5.461, 9.657], [0.255, 4.361, 11.528], [1.677, 2.417, 11.548], [-1.772, 8.098, 11.605], [-3.854, 4.266, 11.7], [-4.237, 10.059, 11.884], [-1.65, 2.047, 11.908], [-3.877, 7.966, 12.715], [-1.754, 4.123, 12.902], [0.294, 1.113, 12.999], [1.498, 5.61, 13.133], [-4.988, 5.621, 13.568], [-1.044, 6.714, 13.647], [0.433, 3.383, 14.49], [-3.979, 8.094, 15.61], [-2.842, 4.252, 15.609], [2.371, 6.139, 15.749], [-2.088, 6.594, 16.707], [-3.336, 10.284, 16.851], [-0.775, 3.036, 16.845], [-0.029, 5.374, 17.857], [-1.365, 8.888, 17.856], [-6.405, 7.117, 17.958], [-1.91, 2.625, 19.272], [-3.214, 6.197, 19.256], [3.12, 4.409, 19.381], [-2.497, 8.511, 20.387], [0.09, 1.286, 20.423], [-1.171, 4.916, 20.387], [-0.449, 7.205, 21.513], [-5.562, 5.396, 21.488], [0.845, 3.592, 21.554], [-2.37, 4.502, 22.953], [-3.614, 8.102, 22.886], [2.745, 6.294, 22.881], [-2.875, 10.436, 23.954], [-0.453, 3.11, 24.133], [-1.534, 6.821, 23.999]]}, "structure_relaxed_in_r2scan": {"lattice_angstrom": [[3.846, 5.44, 0.0], [-7.693, 5.44, 0.0], [-1.886, 0.616, 41.023]], "species": ["Te", "Te", "Te", "Te", "Te", "Te", "Pt", "Pt", "Pt", "Pt", "Pt", "Si", "Si", "Si", "Si", "Si", "Si", "Si", "Si", "Si", "Si", "Si", "Si", "Si", "Si", "Si", "Si", "Si", "Si", "Si", "Si", "Si", "Si", "Si", "Si", "Si", "Si", "Si", "Si", "Si", "Si", "Si", "Si", "Si", "Si", "Si", "Si", "Si", "Si", "Si", "Si", "Si", "Si", "Si", "Si", "Si", "Si", "Si", "Si", "Si", "Si", "Si", "Si", "Si", "Si", "Si", "Si", "Si", "Si", "Si", "Si", "Si", "Si", "Si", "Si", "Si", "Si", "Si", "Si", "Si", "Si", "Si", "Si", "Si", "Si", "Si", "Si", "Si", "Si", "Pt", "Pt", "Pt", "Pt", "Te", "Te", "Te", "Te", "Te", "Te", "Pt", "Pt", "Pt", "Te", "Te", "Te", "Te", "Te", "Te", "Pt", "Pt", "Pt", "Te", "Te", "Te", "Te", "Te", "Te", "Pt", "Pt", "Pt"], "cartesian_positions_angstrom": [[-2.827, 3.179, -15.917], [2.316, 4.777, -15.854], [-4.307, 6.659, -15.716], [-0.082, 2.071, -14.386], [-2.28, 9.404, -14.641], [-0.506, 5.936, -14.414], [-5.693, 6.164, -13.159], [1.939, 5.546, -13.122], [-1.565, 3.965, -12.896], [-0.338, 8.221, -13.038], [-3.952, 8.345, -12.648], [-3.801, 4.942, -12.072], [-3.696, 10.545, -11.97], [-2.292, 2.02, -11.821], [-2.059, 7.581, -11.676], [0.433, 4.275, -11.699], [-5.874, 7.817, -11.452], [-3.863, 5.377, -9.687], [0.001, 0.088, -9.625], [0.051, 5.363, -9.604], [-1.962, 1.391, -9.569], [-1.912, 6.676, -9.537], [-5.73, 6.775, -9.406], [-3.842, 9.528, -7.737], [-3.854, 4.057, -7.734], [-1.927, 8.153, -7.7], [0.004, 4.058, -7.663], [-1.934, 2.736, -7.668], [1.942, 2.75, -7.589], [-1.933, 6.8, -5.772], [-5.758, 6.788, -5.731], [-1.92, 1.353, -5.768], [-3.849, 5.423, -5.795], [0.009, -0.006, -5.789], [-0.006, 5.445, -5.767], [-3.846, 4.08, -3.846], [-3.846, 9.519, -3.846], [0.0, 4.08, -3.846], [-1.923, 8.159, -3.846], [1.923, 2.72, -3.846], [-1.923, 2.72, -3.846], [-1.923, 6.8, -1.923], [-5.77, 6.8, -1.923], [-1.923, 1.36, -1.923], [-3.846, 5.44, -1.923], [0.0, 0.0, -1.923], [0.0, 5.44, -1.923], [-3.846, 4.08, 0.0], [-3.846, 9.519, 0.0], [0.0, 4.08, 0.0], [-1.923, 8.159, 0.0], [1.923, 2.72, 0.0], [-1.923, 2.72, 0.0], [-1.923, 6.8, 1.923], [-5.77, 6.8, 1.923], [-1.923, 1.36, 1.923], [-3.846, 5.44, 1.923], [0.0, 0.0, 1.923], [0.0, 5.44, 1.923], [-3.846, 4.08, 3.846], [-3.846, 9.519, 3.846], [0.0, 4.08, 3.846], [-1.923, 8.159, 3.846], [1.923, 2.72, 3.846], [-1.923, 2.72, 3.846], [-1.913, 6.802, 5.76], [-5.774, 6.778, 5.754], [-1.905, 1.376, 5.786], [-3.838, 5.438, 5.778], [-0.007, -0.02, 5.787], [0.019, 5.455, 5.75], [0.037, 4.095, 7.653], [-3.865, 9.466, 7.7], [-1.892, 2.767, 7.703], [1.91, 2.673, 7.676], [-1.903, 8.176, 7.666], [-3.824, 4.097, 7.716], [0.054, 5.511, 9.518], [-5.802, 6.706, 9.566], [3.787, 5.356, 9.634], [-1.867, 1.421, 9.622], [-1.89, 6.821, 9.566], [-3.814, 5.462, 9.643], [0.246, 4.353, 11.529], [1.677, 2.399, 11.594], [-1.743, 8.108, 11.515], [-3.831, 4.272, 11.68], [-4.153, 10.083, 11.916], [-1.645, 2.041, 11.926], [-3.814, 7.96, 12.695], [-1.753, 4.106, 12.916], [0.312, 1.135, 13.096], [1.548, 5.551, 13.116], [-4.924, 5.653, 13.563], [-1.182, 6.742, 13.553], [0.446, 3.435, 14.541], [-4.017, 8.082, 15.687], [-2.854, 4.231, 15.625], [2.498, 6.148, 15.712], [-2.21, 6.528, 16.824], [-3.332, 10.246, 16.937], [-0.749, 3.035, 16.89], [-0.158, 5.361, 17.969], [-1.432, 8.798, 17.933], [-6.401, 7.088, 18.003], [-1.914, 2.628, 19.283], [-3.32, 6.184, 19.372], [3.051, 4.419, 19.438], [-2.573, 8.497, 20.451], [0.054, 1.289, 20.447], [-1.231, 4.922, 20.451], [-0.502, 7.228, 21.555], [-5.616, 5.382, 21.515], [0.844, 3.6, 21.529], [-2.361, 4.551, 22.955], [-3.649, 8.123, 22.943], [2.714, 6.355, 22.896], [-2.943, 10.45, 23.978], [-0.492, 3.152, 24.175], [-1.555, 6.859, 24.05]]}}, {"contact_face": "(10-10)", "contact_strains_percent": [-1.2, -5.0], "area_angstrom2": 41.8, "formula": "Pt9Si52Te14", "electron_barrier_eV": 0.61, "hole_barrier_eV": 0.51, "interface_energy_J_per_m2": 0.56, "rough_electron_barriers_at_the_semiconductors_upper_and_lower_faces_from_the_field_in_its_middle_eV": [0.86, 0.36], "k_mesh": [4, 4, 1], "largest_force_eV_per_angstrom": 0.081, "relaxation_settled": true, "thickest_mixed_layer_angstrom": 0.8, "contact_atoms": 23, "contact_atoms_over_3.6_angstrom_from_the_semiconductors": 13, "structure_from_the_learned_potential": {"lattice_angstrom": [[3.846, 5.44, 0.0], [-3.846, 5.44, 0.0], [-0.286, 1.292, 38.154]], "species": ["Te", "Te", "Pt", "Pt", "Te", "Te", "Si", "Si", "Si", "Si", "Si", "Si", "Si", "Si", "Si", "Si", "Si", "Si", "Si", "Si", "Si", "Si", "Si", "Si", "Si", "Si", "Si", "Si", "Si", "Si", "Si", "Si", "Si", "Si", "Si", "Si", "Si", "Si", "Si", "Si", "Si", "Si", "Si", "Si", "Si", "Si", "Si", "Si", "Si", "Si", "Si", "Si", "Si", "Si", "Si", "Si", "Pt", "Si", "Si", "Pt", "Pt", "Te", "Te", "Te", "Te", "Pt", "Pt", "Te", "Te", "Te", "Te", "Pt", "Pt", "Te", "Te"], "cartesian_positions_angstrom": [[1.942, 3.689, -15.326], [-1.902, 3.689, -15.324], [0.02, 5.053, -13.999], [0.018, 10.498, -14.002], [1.94, 6.714, -13.324], [-1.902, 6.718, -13.331], [0.014, 9.562, -11.753], [0.013, 4.121, -11.75], [1.937, 2.82, -11.325], [-1.911, 2.82, -11.322], [0.01, 5.426, -9.717], [0.01, -0.012, -9.718], [-1.912, 6.778, -9.536], [1.934, 6.778, -9.533], [0.006, 4.083, -7.741], [0.007, 9.523, -7.742], [1.929, 2.723, -7.654], [-1.918, 2.723, -7.653], [-1.919, 6.794, -5.752], [1.927, 6.794, -5.752], [-3.843, 5.435, -5.79], [0.003, 5.435, -5.79], [0.0, 9.519, -3.846], [0.0, 4.08, -3.846], [1.923, 2.72, -3.846], [-1.923, 2.72, -3.846], [-1.923, 6.8, -1.923], [1.923, 6.8, -1.923], [-3.846, 5.44, -1.923], [0.0, 5.44, -1.923], [0.0, 9.519, 0.0], [0.0, 4.08, 0.0], [-1.923, 8.159, 0.0], [-1.923, 2.72, 0.0], [-1.923, 6.8, 1.923], [1.923, 6.8, 1.923], [-3.846, 5.44, 1.923], [0.0, 5.44, 1.923], [0.0, 9.519, 3.846], [0.0, 4.08, 3.846], [-1.923, 8.159, 3.846], [-1.923, 2.72, 3.846], [-1.942, 6.831, 5.795], [1.936, 6.767, 5.746], [-3.829, 5.418, 5.773], [-0.026, 5.454, 5.78], [0.042, 9.442, 7.664], [1.876, 2.788, 7.717], [-1.882, 2.653, 7.674], [-0.057, 4.138, 7.741], [1.981, 6.606, 9.508], [-3.701, 5.326, 9.587], [-0.126, 5.569, 9.649], [-2.04, 7.008, 9.728], [2.126, 7.634, 11.558], [-3.022, 4.227, 11.639], [0.798, 2.51, 11.704], [-0.124, 4.742, 11.863], [2.526, 3.88, 12.46], [-1.96, 5.733, 13.09], [1.543, 5.908, 13.185], [-0.153, 1.77, 14.199], [-0.313, 7.535, 14.371], [-2.115, 4.572, 15.596], [1.6, 4.638, 15.668], [-0.283, 6.146, 16.809], [-0.232, 0.574, 16.778], [1.717, 7.551, 17.886], [-2.233, 7.542, 17.948], [-0.261, 10.226, 19.271], [-0.266, 4.846, 19.23], [-2.194, 6.28, 20.402], [1.665, 6.285, 20.385], [-0.259, 7.696, 21.561], [-0.268, 2.255, 21.58]]}, "structure_relaxed_in_r2scan": {"lattice_angstrom": [[3.846, 5.44, 0.0], [-3.846, 5.44, 0.0], [-0.295, 1.304, 38.178]], "species": ["Te", "Te", "Pt", "Pt", "Te", "Te", "Si", "Si", "Si", "Si", "Si", "Si", "Si", "Si", "Si", "Si", "Si", "Si", "Si", "Si", "Si", "Si", "Si", "Si", "Si", "Si", "Si", "Si", "Si", "Si", "Si", "Si", "Si", "Si", "Si", "Si", "Si", "Si", "Si", "Si", "Si", "Si", "Si", "Si", "Si", "Si", "Si", "Si", "Si", "Si", "Si", "Si", "Si", "Si", "Si", "Si", "Pt", "Si", "Si", "Pt", "Pt", "Te", "Te", "Te", "Te", "Pt", "Pt", "Te", "Te", "Te", "Te", "Pt", "Pt", "Te", "Te"], "cartesian_positions_angstrom": [[1.94, 3.711, -15.289], [-1.905, 3.719, -15.303], [0.017, 5.051, -13.982], [0.018, 10.498, -13.98], [1.937, 6.706, -13.345], [-1.906, 6.711, -13.348], [0.009, 9.56, -11.734], [0.009, 4.115, -11.731], [1.934, 2.82, -11.317], [-1.917, 2.82, -11.315], [0.007, 5.418, -9.711], [0.007, -0.018, -9.713], [-1.916, 6.773, -9.53], [1.929, 6.773, -9.529], [0.005, 4.079, -7.741], [0.006, 9.52, -7.743], [1.929, 2.718, -7.653], [-1.918, 2.717, -7.652], [-1.92, 6.794, -5.75], [1.926, 6.795, -5.75], [-3.843, 5.431, -5.791], [0.004, 5.431, -5.79], [0.0, 9.519, -3.846], [0.0, 4.08, -3.846], [1.923, 2.72, -3.846], [-1.923, 2.72, -3.846], [-1.923, 6.8, -1.923], [1.923, 6.8, -1.923], [-3.846, 5.44, -1.923], [0.0, 5.44, -1.923], [0.0, 9.519, 0.0], [0.0, 4.08, 0.0], [-1.923, 8.159, 0.0], [-1.923, 2.72, 0.0], [-1.923, 6.8, 1.923], [1.923, 6.8, 1.923], [-3.846, 5.44, 1.923], [0.0, 5.44, 1.923], [0.0, 9.519, 3.846], [0.0, 4.08, 3.846], [-1.923, 8.159, 3.846], [-1.923, 2.72, 3.846], [-1.928, 6.841, 5.797], [1.948, 6.773, 5.746], [-3.813, 5.426, 5.766], [-0.013, 5.462, 5.774], [0.071, 9.46, 7.655], [1.904, 2.812, 7.716], [-1.857, 2.664, 7.661], [-0.035, 4.15, 7.72], [2.016, 6.615, 9.488], [-3.674, 5.348, 9.574], [-0.088, 5.578, 9.625], [-1.99, 7.013, 9.704], [2.066, 7.627, 11.562], [-3.044, 4.213, 11.603], [0.754, 2.462, 11.675], [-0.146, 4.709, 11.817], [2.488, 3.868, 12.444], [-1.96, 5.685, 13.056], [1.509, 5.892, 13.199], [-0.176, 1.698, 14.195], [-0.354, 7.572, 14.346], [-2.152, 4.549, 15.676], [1.574, 4.631, 15.682], [-0.296, 6.113, 16.83], [-0.242, 0.57, 16.794], [1.697, 7.548, 17.864], [-2.236, 7.52, 17.926], [-0.283, 10.226, 19.302], [-0.272, 4.844, 19.272], [-2.204, 6.279, 20.388], [1.656, 6.273, 20.392], [-0.268, 7.716, 21.507], [-0.281, 2.286, 21.526]]}}], "notes_on_the_results": {"notes": ["the search could add or remove atoms at the chemical potentials given, as if from a reservoir, and the interface energy includes what that gained; had the two crystals been their only source, with pure elements left over, the same cells would give 0.88 J/m², or less if those elements reacted in turn"]}, "run_times": ["structure search with the learned potential PET-MAD, 2 runs (75 to 120 atoms): 472 to 576 s each on 16 vCPUs (AMD EPYC).", "r²SCAN relaxation in our DFT code, 2 runs (75 to 120 atoms): 35 to 206 s each on 16 vCPUs (AMD EPYC, Intel Xeon).", "r²SCAN single point in our DFT code (120 atoms): 369 s on 16 vCPUs (AMD EPYC).", "r²SCAN single point in our DFT code (75 atoms): 55 s on 16 vCPUs (AMD EPYC)."]}